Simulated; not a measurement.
{"material": "amorphous Al₀.₅Sc₀.₅O₁.₂₉N₀.₁₄ on GaN", "family": "amorphous insulators on GaN and silicon carbide", "design": {"channel": "GaN", "host": "Sc", "guest": "Al", "share": 0.5, "nitrogen": 0.1}, "what": "one periodic stack of amorphous Al₀.₅Sc₀.₅O₁.₂₉N₀.₁₄ and GaN(0001), with two interfaces", "formula": "Al25Ga120Sc25H18N128O72", "method": "Quenched from the melt with the learned potential PET-MAD, and partly relaxed in r²SCAN with the channel's inner planes held. The barriers use this stack's line-up, HSE06 edges for the channel, and dielectric-dependent PBE0 edges for the vibrating glass. The channel is two mirrored halves, whose backs are capped with hydrogen and face each other across a gap.", "check_against_measurements": {"summary": "Barriers for holes were compared with 18 photoemission values from three groups, mostly of simple oxides on GaN. A change of insulator within one group's values was 0.63 eV off, against 1.03 eV for predicting no change, but among the metal oxides alone it was hardly better than predicting no change. Barriers for electrons failed the same check (1.6 eV off, no better than no change), and oxynitrides, the interface's own dipole and the other properties are unchecked.", "properties": {"barrier for holes": {"bar": "missed, with an error in a change of 0.63 eV, where 0.5 was allowed and predicting no change gives 1.03", "least_change_taken_as_resolved": "0.65 eV"}}, "failed": {"barrier for electrons": "an error in a change of 1.63 eV, against a bar of 0.50 and 1.60 for predicting no change"}}, "known_limit": "Against 12 measured cases on GaN and SiC, ten of this method's conduction edges were within about 0.8 eV, as often high as low. MgO's was about 3 eV too low, and that of an oxide of Al and Ti 1.5 eV too high. So a change in the barrier for electrons between insulators was no better than predicting none.", "caveats": ["By our own rule, a cell is partly crystallised if its cations' strongest Bragg peak is over half a perfect crystal's. Glassy ones have 0.15 to 0.4 of it, and some lie between.", "The hybrid's gaps of these glasses can miss those of real films by about 2 eV either way. Silica's is 9.9 eV against a measured 8.9 (Afanas'ev and Stesmans, 2000), and MgO's barriers on GaN are 2.3 eV for holes and 0.1 for electrons, against a measured 1.2 and 2.8 (Supardan and colleagues, 2019)."], "against_photoemission": "This very pair wasn't compared. In the check's Al₂O₃ on GaN, the insulator's conduction edge over the channel's valence edge is 0.13 eV above the median of 3 series of measurements (whose values span 0.8 eV), and the barrier for holes is within 0.1 eV of the median of 2 series of measurements (whose values span 0.8 eV). In the check's Al₀.₆₄Ti₀.₃₆O₁.₆₈ on GaN, the insulator's conduction edge over the channel's valence edge is 1.55 eV above one group's measured value, and the barrier for holes is 0.66 eV above one group's measured value. Nitrogen moves the valence edge, and this design may miss by another amount.", "quench_ps": 13.8, "partly_crystallised": false, "strongest_bragg_peak_of_the_cations": 0.202, "barriers_ev": {"electrons": 2.086, "holes": 0.508}, "r2scan_gap_at_one_k_point_ev": 2.011, "largest_force_left_ev_angstrom": 0.104, "structure_from_learned_potential": {"lattice_angstrom": [[9.567, 5.524, 0.0], [-9.567, 5.524, 0.0], [0.0, 0.0, 45.306]], "sites_fractional": [["Ga", 0.0008, 0.5084, 0.6207], ["Ga", 0.1687, 0.84, 0.6173], ["Ga", 0.0034, 0.0028, 0.6196], ["Ga", 0.1682, 0.334, 0.6195], ["Ga", 0.3304, 0.6637, 0.6217], ["Ga", 0.3338, 0.1674, 0.621], ["Ga", 0.5, 0.5043, 0.6209], ["Ga", 0.6647, 0.8339, 0.6156], ["Ga", 0.496, 0.9924, 0.618], ["Ga", 0.668, 0.3357, 0.623], ["Ga", 0.8328, 0.6672, 0.618], ["Ga", 0.832, 0.1672, 0.6115], ["N", 0.1675, 0.6696, 0.6052], ["N", 0.3361, 0.0046, 0.6043], ["N", 0.17, 0.1689, 0.6053], ["N", 0.333, 0.5002, 0.6056], ["N", 0.493, 0.8282, 0.6037], ["N", 0.5005, 0.3361, 0.607], ["N", 0.6663, 0.6661, 0.6046], ["N", 0.838, 0.0035, 0.6038], ["N", 0.6631, 0.1651, 0.6057], ["N", 0.8317, 0.4976, 0.6053], ["N", 0.9974, 0.8356, 0.6043], ["N", 0.9996, 0.3384, 0.6059], ["Ga", 0.1674, 0.6671, 0.5624], ["Ga", 0.3335, 0.0011, 0.5617], ["Ga", 0.1678, 0.1671, 0.5623], ["Ga", 0.3343, 0.501, 0.5625], ["Ga", 0.4977, 0.8321, 0.5614], ["Ga", 0.4996, 0.3337, 0.5633], ["Ga", 0.6662, 0.6651, 0.5617], ["Ga", 0.8346, 0.9991, 0.5607], ["Ga", 0.6642, 0.1669, 0.5615], ["Ga", 0.8329, 0.4989, 0.5624], ["Ga", 0.9994, 0.8336, 0.5616], ["Ga", 0.0022, 0.3364, 0.5616], ["N", 0.0, 0.5, 0.5478], ["N", 0.1667, 0.8333, 0.5478], ["N", 0.0, 0.0, 0.5478], ["N", 0.1667, 0.3333, 0.5478], ["N", 0.3333, 0.6667, 0.5478], ["N", 0.3333, 0.1667, 0.5478], ["N", 0.5, 0.5, 0.5478], ["N", 0.6667, 0.8333, 0.5478], ["N", 0.5, 0.0, 0.5478], ["N", 0.6667, 0.3333, 0.5478], ["N", 0.8333, 0.6667, 0.5478], ["N", 0.8333, 0.1667, 0.5478], ["Ga", 0.0, 0.5, 0.5046], ["Ga", 0.1667, 0.8333, 0.5046], ["Ga", 0.0, 0.0, 0.5046], ["Ga", 0.1667, 0.3333, 0.5046], ["Ga", 0.3333, 0.6667, 0.5046], ["Ga", 0.3333, 0.1667, 0.5046], ["Ga", 0.5, 0.5, 0.5046], ["Ga", 0.6667, 0.8333, 0.5046], ["Ga", 0.5, 0.0, 0.5046], ["Ga", 0.6667, 0.3333, 0.5046], ["Ga", 0.8333, 0.6667, 0.5046], ["Ga", 0.8333, 0.1667, 0.5046], ["N", 0.1667, 0.6667, 0.4905], ["N", 0.3333, 1.0, 0.4905], ["N", 0.1667, 0.1667, 0.4905], ["N", 0.3333, 0.5, 0.4905], ["N", 0.5, 0.8333, 0.4905], ["N", 0.5, 0.3333, 0.4905], ["N", 0.6667, 0.6667, 0.4905], ["N", 0.8333, 1.0, 0.4905], ["N", 0.6667, 0.1667, 0.4905], ["N", 0.8333, 0.5, 0.4905], ["N", 0.0, 0.8333, 0.4905], ["N", 1.0, 0.3333, 0.4905], ["Ga", 0.1667, 0.6667, 0.4473], ["Ga", 0.3333, 1.0, 0.4473], ["Ga", 0.1667, 0.1667, 0.4473], ["Ga", 0.3333, 0.5, 0.4473], ["Ga", 0.5, 0.8333, 0.4473], ["Ga", 0.5, 0.3333, 0.4473], ["Ga", 0.6667, 0.6667, 0.4473], ["Ga", 0.8333, 1.0, 0.4473], ["Ga", 0.6667, 0.1667, 0.4473], ["Ga", 0.8333, 0.5, 0.4473], ["Ga", 0.0, 0.8333, 0.4473], ["Ga", 1.0, 0.3333, 0.4473], ["N", 0.0, 0.5, 0.4332], ["N", 0.1667, 0.8333, 0.4332], ["N", 0.0, 0.0, 0.4332], ["N", 0.1667, 0.3333, 0.4332], ["N", 0.3333, 0.6667, 0.4332], ["N", 0.3333, 0.1667, 0.4332], ["N", 0.5, 0.5, 0.4332], ["N", 0.6667, 0.8333, 0.4332], ["N", 0.5, 0.0, 0.4332], ["N", 0.6667, 0.3333, 0.4332], ["N", 0.8333, 0.6667, 0.4332], ["N", 0.8333, 0.1667, 0.4332], ["Ga", 0.0, 0.5, 0.39], ["Ga", 0.1667, 0.8333, 0.39], ["Ga", 0.0, 0.0, 0.39], ["Ga", 0.1667, 0.3333, 0.39], ["Ga", 0.3333, 0.6667, 0.39], ["Ga", 0.3333, 0.1667, 0.39], ["Ga", 0.5, 0.5, 0.39], ["Ga", 0.6667, 0.8333, 0.39], ["Ga", 0.5, 0.0, 0.39], ["Ga", 0.6667, 0.3333, 0.39], ["Ga", 0.8333, 0.6667, 0.39], ["Ga", 0.8333, 0.1667, 0.39], ["N", 0.1667, 0.6667, 0.3759], ["N", 0.3333, 1.0, 0.3759], ["N", 0.1667, 0.1667, 0.3759], ["N", 0.3333, 0.5, 0.3759], ["N", 0.5, 0.8333, 0.3759], ["N", 0.5, 0.3333, 0.3759], ["N", 0.6667, 0.6667, 0.3759], ["N", 0.8333, 1.0, 0.3759], ["N", 0.6667, 0.1667, 0.3759], ["N", 0.8333, 0.5, 0.3759], ["N", 0.0, 0.8333, 0.3759], ["N", 1.0, 0.3333, 0.3759], ["H", 0.3333, 1.0, 0.3533], ["H", 0.1667, 0.1667, 0.3533], ["H", 0.3333, 0.5, 0.3533], ["H", 0.5, 0.8333, 0.3533], ["H", 0.6667, 0.6667, 0.3533], ["H", 0.6667, 0.1667, 0.3533], ["H", 0.8333, 0.5, 0.3533], ["H", 0.0, 0.8333, 0.3533], ["H", 1.0, 0.3333, 0.3533], ["Ga", 0.9925, 0.4938, 0.999], ["Ga", 0.1672, 0.8299, 0.9973], ["Ga", 0.9989, 0.0008, 0.0015], ["Ga", 0.167, 0.3316, 0.0004], ["Ga", 0.3309, 0.663, 0.9979], ["Ga", 0.3316, 0.1632, 0.9987], ["Ga", 0.4995, 0.4974, 0.0014], ["Ga", 0.6632, 0.8264, 0.0032], ["Ga", 0.4954, 0.9931, 0.001], ["Ga", 0.6653, 0.3331, 0.0015], ["Ga", 0.8378, 0.6667, 0.9993], ["Ga", 0.8273, 0.1604, 0.0034], ["N", 0.1622, 0.661, 0.0127], ["N", 0.3298, 0.9969, 0.0132], ["N", 0.1683, 0.1657, 0.014], ["N", 0.3339, 0.4998, 0.0139], ["N", 0.4961, 0.8273, 0.0142], ["N", 0.4948, 0.3288, 0.0144], ["N", 0.6683, 0.6619, 0.0147], ["N", 0.8295, 0.9943, 0.0161], ["N", 0.6609, 0.1628, 0.0155], ["N", 0.8328, 0.5, 0.0145], ["N", 0.0027, 0.8339, 0.013], ["N", 0.9969, 0.3294, 0.0138], ["Ga", 0.1664, 0.6663, 0.0563], ["Ga", 0.3323, 0.9998, 0.0569], ["Ga", 0.1676, 0.1669, 0.0573], ["Ga", 0.3335, 0.5007, 0.0571], ["Ga", 0.4989, 0.8324, 0.0575], ["Ga", 0.499, 0.3324, 0.0574], ["Ga", 0.6673, 0.6655, 0.0578], ["Ga", 0.8332, 0.9993, 0.0585], ["Ga", 0.6655, 0.1661, 0.0581], ["Ga", 0.834, 0.5005, 0.0575], ["Ga", 0.0008, 0.833, 0.0568], ["Ga", 0.0, 0.3337, 0.0573], ["N", 0.0, 0.5, 0.0715], ["N", 0.1667, 0.8333, 0.0715], ["N", 0.0, 0.0, 0.0715], ["N", 0.1667, 0.3333, 0.0715], ["N", 0.3333, 0.6667, 0.0715], ["N", 0.3333, 0.1667, 0.0715], ["N", 0.5, 0.5, 0.0715], ["N", 0.6667, 0.8333, 0.0715], ["N", 0.5, 0.0, 0.0715], ["N", 0.6667, 0.3333, 0.0715], ["N", 0.8333, 0.6667, 0.0715], ["N", 0.8333, 0.1667, 0.0715], ["Ga", 0.0, 0.5, 0.1146], ["Ga", 0.1667, 0.8333, 0.1146], ["Ga", 0.0, 0.0, 0.1146], ["Ga", 0.1667, 0.3333, 0.1146], ["Ga", 0.3333, 0.6667, 0.1146], ["Ga", 0.3333, 0.1667, 0.1146], ["Ga", 0.5, 0.5, 0.1146], ["Ga", 0.6667, 0.8333, 0.1146], ["Ga", 0.5, 0.0, 0.1146], ["Ga", 0.6667, 0.3333, 0.1146], ["Ga", 0.8333, 0.6667, 0.1146], ["Ga", 0.8333, 0.1667, 0.1146], ["N", 0.1667, 0.6667, 0.1288], ["N", 0.3333, 1.0, 0.1288], ["N", 0.1667, 0.1667, 0.1288], ["N", 0.3333, 0.5, 0.1288], ["N", 0.5, 0.8333, 0.1288], ["N", 0.5, 0.3333, 0.1288], ["N", 0.6667, 0.6667, 0.1288], ["N", 0.8333, 1.0, 0.1288], ["N", 0.6667, 0.1667, 0.1288], ["N", 0.8333, 0.5, 0.1288], ["N", 0.0, 0.8333, 0.1288], ["N", 1.0, 0.3333, 0.1288], ["Ga", 0.1667, 0.6667, 0.172], ["Ga", 0.3333, 1.0, 0.172], ["Ga", 0.1667, 0.1667, 0.172], ["Ga", 0.3333, 0.5, 0.172], ["Ga", 0.5, 0.8333, 0.172], ["Ga", 0.5, 0.3333, 0.172], ["Ga", 0.6667, 0.6667, 0.172], ["Ga", 0.8333, 1.0, 0.172], ["Ga", 0.6667, 0.1667, 0.172], ["Ga", 0.8333, 0.5, 0.172], ["Ga", 0.0, 0.8333, 0.172], ["Ga", 1.0, 0.3333, 0.172], ["N", 0.0, 0.5, 0.1861], ["N", 0.1667, 0.8333, 0.1861], ["N", 0.0, 0.0, 0.1861], ["N", 0.1667, 0.3333, 0.1861], ["N", 0.3333, 0.6667, 0.1861], ["N", 0.3333, 0.1667, 0.1861], ["N", 0.5, 0.5, 0.1861], ["N", 0.6667, 0.8333, 0.1861], ["N", 0.5, 0.0, 0.1861], ["N", 0.6667, 0.3333, 0.1861], ["N", 0.8333, 0.6667, 0.1861], ["N", 0.8333, 0.1667, 0.1861], ["Ga", 0.0, 0.5, 0.2293], ["Ga", 0.1667, 0.8333, 0.2293], ["Ga", 0.0, 0.0, 0.2293], ["Ga", 0.1667, 0.3333, 0.2293], ["Ga", 0.3333, 0.6667, 0.2293], ["Ga", 0.3333, 0.1667, 0.2293], ["Ga", 0.5, 0.5, 0.2293], ["Ga", 0.6667, 0.8333, 0.2293], ["Ga", 0.5, 0.0, 0.2293], ["Ga", 0.6667, 0.3333, 0.2293], ["Ga", 0.8333, 0.6667, 0.2293], ["Ga", 0.8333, 0.1667, 0.2293], ["N", 0.1667, 0.6667, 0.2434], ["N", 0.3333, 1.0, 0.2434], ["N", 0.1667, 0.1667, 0.2434], ["N", 0.3333, 0.5, 0.2434], ["N", 0.5, 0.8333, 0.2434], ["N", 0.5, 0.3333, 0.2434], ["N", 0.6667, 0.6667, 0.2434], ["N", 0.8333, 1.0, 0.2434], ["N", 0.6667, 0.1667, 0.2434], ["N", 0.8333, 0.5, 0.2434], ["N", 0.0, 0.8333, 0.2434], ["N", 1.0, 0.3333, 0.2434], ["H", 0.3333, 1.0, 0.2659], ["H", 0.1667, 0.1667, 0.2659], ["H", 0.3333, 0.5, 0.2659], ["H", 0.5, 0.8333, 0.2659], ["H", 0.6667, 0.6667, 0.2659], ["H", 0.6667, 0.1667, 0.2659], ["H", 0.8333, 0.5, 0.2659], ["H", 0.0, 0.8333, 0.2659], ["H", 1.0, 0.3333, 0.2659], ["O", 0.0216, 0.5501, 0.6619], ["O", 0.7646, 0.4529, 0.7818], ["O", 0.5562, 0.1341, 0.7093], ["O", 0.3221, 0.6639, 0.9574], ["Al", 0.9293, 0.5791, 0.868], ["O", 0.3049, 0.488, 0.7135], ["O", 0.181, 0.8322, 0.9565], ["O", 0.0537, 0.7791, 0.7076], ["N", 0.9025, 0.0557, 0.806], ["N", 0.1776, 0.1062, 0.7901], ["N", 0.7123, 0.2253, 0.9135], ["Sc", 0.3364, 0.3131, 0.7308], ["Al", 0.5002, 0.0423, 0.8016], ["O", 0.2277, 0.2075, 0.9039], ["Al", 0.7883, 0.7899, 0.74], ["N", 0.654, 0.3184, 0.6643], ["Al", 0.8127, 0.4009, 0.933], ["Sc", 0.7684, 0.2802, 0.7027], ["O", 0.3564, 0.4189, 0.7731], ["Al", 0.6821, 0.6625, 0.9459], ["O", 0.3673, 0.7053, 0.7692], ["Al", 0.4964, 0.1506, 0.6738], ["Sc", 0.9198, 0.1136, 0.7373], ["O", 0.0944, 0.5193, 0.7922], ["Al", 0.81, 0.9827, 0.9495], ["O", 0.3732, 0.9123, 0.8234], ["O", 0.5626, 0.6903, 0.8584], ["O", 0.0648, 0.291, 0.7609], ["O", 0.9562, 0.2412, 0.8536], ["O", 0.9773, 0.8312, 0.8031], ["O", 0.7041, 0.8932, 0.7534], ["O", 0.6378, 0.0004, 0.8075], ["O", 0.7974, 0.5406, 0.8407], ["O", 0.1417, 0.0665, 0.8519], ["O", 0.7768, 0.1138, 0.9636], ["O", 0.2997, 0.1013, 0.7233], ["O", 0.9581, 0.9291, 0.7475], ["Al", 0.0344, 0.3985, 0.8262], ["Sc", 0.8364, 0.1747, 0.8892], ["Sc", 0.2424, 0.6182, 0.874], ["O", 0.7132, 0.9908, 0.8606], ["Sc", 0.9132, 0.4008, 0.7643], ["O", 0.7442, 0.7389, 0.7036], ["O", 0.1152, 0.1702, 0.7105], ["Al", 0.0026, 0.9796, 0.8246], ["N", 0.4179, 0.395, 0.8415], ["O", 0.8442, 0.0108, 0.912], ["O", 0.9523, 0.2936, 0.6918], ["O", 0.1494, 0.8538, 0.6571], ["Sc", 0.0789, 0.1903, 0.9307], ["Sc", 0.2465, 0.728, 0.8011], ["O", 0.3468, 0.1873, 0.9561], ["O", 0.9794, 0.0351, 0.9625], ["O", 0.1591, 0.8172, 0.7655], ["O", 0.7738, 0.4469, 0.7212], ["Sc", 0.2149, 0.2837, 0.8608], ["Sc", 0.1317, 0.4795, 0.6866], ["Al", 0.0808, 0.2028, 0.7922], ["Al", 0.6564, 0.4537, 0.7483], ["Al", 0.0881, 0.9309, 0.7716], ["Al", 0.0109, 0.7006, 0.6726], ["Sc", 0.7952, 0.6555, 0.8029], ["O", 0.3917, 0.047, 0.9072], ["O", 0.6649, 0.7403, 0.8056], ["O", 0.0133, 0.3099, 0.9136], ["Al", 0.8028, 0.1275, 0.8301], ["O", 0.3382, 0.1443, 0.6625], ["O", 0.0953, 0.9423, 0.9143], ["O", 0.8375, 0.0348, 0.698], ["Al", 0.7297, 0.9138, 0.7927], ["O", 0.4713, 0.0112, 0.7637], ["O", 0.844, 0.6539, 0.6587], ["N", 0.658, 0.319, 0.9604], ["O", 0.0412, 0.5197, 0.8537], ["O", 0.4126, 0.8083, 0.8892], ["Al", 0.1577, 0.7425, 0.7309], ["Al", 0.2689, 0.0868, 0.9213], ["Al", 0.0595, 0.9188, 0.8759], ["O", 0.9695, 0.4764, 0.9572], ["O", 0.8417, 0.6748, 0.9576], ["Al", 0.4088, 0.8263, 0.6805], ["O", 0.6848, 0.8149, 0.9617], ["Sc", 0.4946, 0.5115, 0.8828], ["O", 0.1003, 0.5561, 0.7312], ["O", 0.1556, 0.335, 0.8198], ["O", 0.6577, 0.8647, 0.6534], ["O", 0.0445, 0.7546, 0.8765], ["Sc", 0.3468, 0.8317, 0.9304], ["O", 0.174, 0.3461, 0.9602], ["O", 0.5184, 0.2032, 0.8118], ["O", 0.808, 0.221, 0.7435], ["O", 0.863, 0.2971, 0.8075], ["O", 0.4737, 0.9848, 0.6597], ["N", 0.3341, 0.6607, 0.8326], ["Sc", 0.7362, 0.8387, 0.8799], ["Sc", 0.5584, 0.2051, 0.8863], ["Sc", 0.1466, 0.4899, 0.9366], ["O", 0.8706, 0.5309, 0.9055], ["Sc", 0.7161, 0.3472, 0.8217], ["O", 0.4958, 0.9882, 0.9596], ["Al", 0.6423, 0.1461, 0.9488], ["O", 0.2921, 0.4767, 0.8886], ["O", 0.1467, 0.3295, 0.6594], ["Al", 0.4535, 0.1256, 0.7396], ["Sc", 0.1594, 0.0116, 0.6893], ["O", 0.4949, 0.2841, 0.7585], ["O", 0.0221, 0.0346, 0.6598], ["Sc", 0.2306, 0.4983, 0.7574], ["O", 0.7314, 0.6358, 0.7597], ["Al", 0.5132, 0.3405, 0.9449], ["Al", 0.7145, 0.865, 0.6876], ["Sc", 0.0249, 0.7259, 0.9257], ["Sc", 0.4936, 0.8568, 0.7431], ["O", 0.6962, 0.2127, 0.8543], ["Al", 0.0155, 0.1747, 0.6799], ["O", 0.5313, 0.7868, 0.7024], ["O", 0.1633, 0.6564, 0.9134], ["Sc", 0.3791, 0.27, 0.7997], ["O", 0.5286, 0.3575, 0.9062], ["O", 0.5374, 0.5025, 0.9601], ["O", 0.5173, 0.5327, 0.6623], ["O", 0.6646, 0.6709, 0.9085], ["N", 0.3242, 0.6525, 0.6636], ["O", 0.5347, 0.4497, 0.718], ["Al", 0.4328, 0.5973, 0.6858], ["O", 0.8996, 0.8737, 0.8571], ["Sc", 0.4552, 0.582, 0.8192], ["Sc", 0.6749, 0.5123, 0.6849], ["Sc", 0.4953, 0.8523, 0.8491], ["O", 0.3304, 0.8306, 0.7147]]}, "structure_after_r2scan": {"lattice_angstrom": [[9.567, 5.524, 0.0], [-9.567, 5.524, 0.0], [0.0, 0.0, 45.306]], "sites_fractional": [["Ga", 0.0016, 0.5097, 0.6209], ["Ga", 0.1689, 0.8412, 0.6176], ["Ga", 0.0035, 0.0038, 0.6198], ["Ga", 0.1692, 0.3347, 0.6201], ["Ga", 0.3307, 0.6642, 0.622], ["Ga", 0.3344, 0.1683, 0.6211], ["Ga", 0.5003, 0.5054, 0.6212], ["Ga", 0.6663, 0.8358, 0.6163], ["Ga", 0.4968, 0.9934, 0.6185], ["Ga", 0.6681, 0.3366, 0.6231], ["Ga", 0.8332, 0.6681, 0.6184], ["Ga", 0.833, 0.1685, 0.6124], ["N", 0.1684, 0.6712, 0.6054], ["N", 0.3368, 0.0053, 0.6045], ["N", 0.1704, 0.1695, 0.6054], ["N", 0.3336, 0.501, 0.6057], ["N", 0.4944, 0.8294, 0.6041], ["N", 0.5008, 0.3375, 0.607], ["N", 0.6668, 0.6675, 0.6049], ["N", 0.8389, 0.0049, 0.6038], ["N", 0.6638, 0.1659, 0.6059], ["N", 0.8325, 0.4989, 0.6055], ["N", 0.9977, 0.8366, 0.6044], ["N", 0.0008, 0.3398, 0.6062], ["Ga", 0.1677, 0.6674, 0.5625], ["Ga", 0.3335, 0.0012, 0.5619], ["Ga", 0.168, 0.1672, 0.5625], ["Ga", 0.3343, 0.5009, 0.5628], ["Ga", 0.4977, 0.8321, 0.5618], ["Ga", 0.4998, 0.3341, 0.5635], ["Ga", 0.6663, 0.6655, 0.562], ["Ga", 0.8347, 0.9995, 0.5609], ["Ga", 0.6643, 0.1669, 0.5619], ["Ga", 0.8331, 0.4991, 0.5626], ["Ga", 0.9994, 0.8337, 0.5618], ["Ga", 0.0023, 0.3365, 0.5619], ["N", 0.0, 0.5, 0.5478], ["N", 0.1667, 0.8333, 0.5478], ["N", 0.0, 0.0, 0.5478], ["N", 0.1667, 0.3333, 0.5478], ["N", 0.3333, 0.6667, 0.5478], ["N", 0.3333, 0.1667, 0.5478], ["N", 0.5, 0.5, 0.5478], ["N", 0.6667, 0.8333, 0.5478], ["N", 0.5, 0.0, 0.5478], ["N", 0.6667, 0.3333, 0.5478], ["N", 0.8333, 0.6667, 0.5478], ["N", 0.8333, 0.1667, 0.5478], ["Ga", 0.0, 0.5, 0.5046], ["Ga", 0.1667, 0.8333, 0.5046], ["Ga", 0.0, 0.0, 0.5046], ["Ga", 0.1667, 0.3333, 0.5046], ["Ga", 0.3333, 0.6667, 0.5046], ["Ga", 0.3333, 0.1667, 0.5046], ["Ga", 0.5, 0.5, 0.5046], ["Ga", 0.6667, 0.8333, 0.5046], ["Ga", 0.5, 0.0, 0.5046], ["Ga", 0.6667, 0.3333, 0.5046], ["Ga", 0.8333, 0.6667, 0.5046], ["Ga", 0.8333, 0.1667, 0.5046], ["N", 0.1667, 0.6667, 0.4905], ["N", 0.3333, 1.0, 0.4905], ["N", 0.1667, 0.1667, 0.4905], ["N", 0.3333, 0.5, 0.4905], ["N", 0.5, 0.8333, 0.4905], ["N", 0.5, 0.3333, 0.4905], ["N", 0.6667, 0.6667, 0.4905], ["N", 0.8333, 1.0, 0.4905], ["N", 0.6667, 0.1667, 0.4905], ["N", 0.8333, 0.5, 0.4905], ["N", 0.0, 0.8333, 0.4905], ["N", 1.0, 0.3333, 0.4905], ["Ga", 0.1667, 0.6667, 0.4473], ["Ga", 0.3333, 1.0, 0.4473], ["Ga", 0.1667, 0.1667, 0.4473], ["Ga", 0.3333, 0.5, 0.4473], ["Ga", 0.5, 0.8333, 0.4473], ["Ga", 0.5, 0.3333, 0.4473], ["Ga", 0.6667, 0.6667, 0.4473], ["Ga", 0.8333, 1.0, 0.4473], ["Ga", 0.6667, 0.1667, 0.4473], ["Ga", 0.8333, 0.5, 0.4473], ["Ga", 0.0, 0.8333, 0.4473], ["Ga", 1.0, 0.3333, 0.4473], ["N", 0.0, 0.5, 0.4332], ["N", 0.1667, 0.8333, 0.4332], ["N", 0.0, 0.0, 0.4332], ["N", 0.1667, 0.3333, 0.4332], ["N", 0.3333, 0.6667, 0.4332], ["N", 0.3333, 0.1667, 0.4332], ["N", 0.5, 0.5, 0.4332], ["N", 0.6667, 0.8333, 0.4332], ["N", 0.5, 0.0, 0.4332], ["N", 0.6667, 0.3333, 0.4332], ["N", 0.8333, 0.6667, 0.4332], ["N", 0.8333, 0.1667, 0.4332], ["Ga", 0.0, 0.5, 0.39], ["Ga", 0.1667, 0.8333, 0.39], ["Ga", 0.0, 0.0, 0.39], ["Ga", 0.1667, 0.3333, 0.39], ["Ga", 0.3333, 0.6667, 0.39], ["Ga", 0.3333, 0.1667, 0.39], ["Ga", 0.5, 0.5, 0.39], ["Ga", 0.6667, 0.8333, 0.39], ["Ga", 0.5, 0.0, 0.39], ["Ga", 0.6667, 0.3333, 0.39], ["Ga", 0.8333, 0.6667, 0.39], ["Ga", 0.8333, 0.1667, 0.39], ["N", 0.1667, 0.6667, 0.3759], ["N", 0.3333, 1.0, 0.3759], ["N", 0.1667, 0.1667, 0.3759], ["N", 0.3333, 0.5, 0.3759], ["N", 0.5, 0.8333, 0.3759], ["N", 0.5, 0.3333, 0.3759], ["N", 0.6667, 0.6667, 0.3759], ["N", 0.8333, 1.0, 0.3759], ["N", 0.6667, 0.1667, 0.3759], ["N", 0.8333, 0.5, 0.3759], ["N", 0.0, 0.8333, 0.3759], ["N", 1.0, 0.3333, 0.3759], ["H", 0.3333, 1.0, 0.3533], ["H", 0.1667, 0.1667, 0.3533], ["H", 0.3333, 0.5, 0.3533], ["H", 0.5, 0.8333, 0.3533], ["H", 0.6667, 0.6667, 0.3533], ["H", 0.6667, 0.1667, 0.3533], ["H", 0.8333, 0.5, 0.3533], ["H", 0.0, 0.8333, 0.3533], ["H", 1.0, 0.3333, 0.3533], ["Ga", 0.9959, 0.4949, 0.9981], ["Ga", 0.1692, 0.8311, 0.9972], ["Ga", 0.0006, 0.0015, 0.0016], ["Ga", 0.1687, 0.3328, 0.0], ["Ga", 0.3327, 0.664, 0.9975], ["Ga", 0.3339, 0.1647, 0.9985], ["Ga", 0.5017, 0.4985, 0.0012], ["Ga", 0.6649, 0.8274, 0.003], ["Ga", 0.4975, 0.9945, 0.0008], ["Ga", 0.6682, 0.3347, 0.0013], ["Ga", 0.84, 0.6678, 0.9991], ["Ga", 0.8292, 0.1611, 0.0031], ["N", 0.1644, 0.6622, 0.0126], ["N", 0.332, 0.9984, 0.0132], ["N", 0.1702, 0.1669, 0.0139], ["N", 0.3359, 0.5008, 0.0137], ["N", 0.4978, 0.8284, 0.0141], ["N", 0.4974, 0.3301, 0.0144], ["N", 0.6703, 0.6631, 0.0147], ["N", 0.8311, 0.9953, 0.0161], ["N", 0.6631, 0.1639, 0.0154], ["N", 0.8361, 0.5015, 0.0143], ["N", 0.0046, 0.8349, 0.0131], ["N", 0.9987, 0.3303, 0.0137], ["Ga", 0.1662, 0.6661, 0.0561], ["Ga", 0.3325, 0.9998, 0.0567], ["Ga", 0.1679, 0.1672, 0.0571], ["Ga", 0.3338, 0.5009, 0.0569], ["Ga", 0.4989, 0.8323, 0.0573], ["Ga", 0.4991, 0.3324, 0.0573], ["Ga", 0.6676, 0.6657, 0.0576], ["Ga", 0.8332, 0.9994, 0.0584], ["Ga", 0.6656, 0.1662, 0.0579], ["Ga", 0.8344, 0.5007, 0.0572], ["Ga", 0.001, 0.8332, 0.0566], ["Ga", 0.0003, 0.334, 0.0571], ["N", 0.0, 0.5, 0.0715], ["N", 0.1667, 0.8333, 0.0715], ["N", 0.0, 0.0, 0.0715], ["N", 0.1667, 0.3333, 0.0715], ["N", 0.3333, 0.6667, 0.0715], ["N", 0.3333, 0.1667, 0.0715], ["N", 0.5, 0.5, 0.0715], ["N", 0.6667, 0.8333, 0.0715], ["N", 0.5, 0.0, 0.0715], ["N", 0.6667, 0.3333, 0.0715], ["N", 0.8333, 0.6667, 0.0715], ["N", 0.8333, 0.1667, 0.0715], ["Ga", 0.0, 0.5, 0.1146], ["Ga", 0.1667, 0.8333, 0.1146], ["Ga", 0.0, 0.0, 0.1146], ["Ga", 0.1667, 0.3333, 0.1146], ["Ga", 0.3333, 0.6667, 0.1146], ["Ga", 0.3333, 0.1667, 0.1146], ["Ga", 0.5, 0.5, 0.1146], ["Ga", 0.6667, 0.8333, 0.1146], ["Ga", 0.5, 0.0, 0.1146], ["Ga", 0.6667, 0.3333, 0.1146], ["Ga", 0.8333, 0.6667, 0.1146], ["Ga", 0.8333, 0.1667, 0.1146], ["N", 0.1667, 0.6667, 0.1288], ["N", 0.3333, 1.0, 0.1288], ["N", 0.1667, 0.1667, 0.1288], ["N", 0.3333, 0.5, 0.1288], ["N", 0.5, 0.8333, 0.1288], ["N", 0.5, 0.3333, 0.1288], ["N", 0.6667, 0.6667, 0.1288], ["N", 0.8333, 1.0, 0.1288], ["N", 0.6667, 0.1667, 0.1288], ["N", 0.8333, 0.5, 0.1288], ["N", 0.0, 0.8333, 0.1288], ["N", 1.0, 0.3333, 0.1288], ["Ga", 0.1667, 0.6667, 0.172], ["Ga", 0.3333, 1.0, 0.172], ["Ga", 0.1667, 0.1667, 0.172], ["Ga", 0.3333, 0.5, 0.172], ["Ga", 0.5, 0.8333, 0.172], ["Ga", 0.5, 0.3333, 0.172], ["Ga", 0.6667, 0.6667, 0.172], ["Ga", 0.8333, 1.0, 0.172], ["Ga", 0.6667, 0.1667, 0.172], ["Ga", 0.8333, 0.5, 0.172], ["Ga", 0.0, 0.8333, 0.172], ["Ga", 1.0, 0.3333, 0.172], ["N", 0.0, 0.5, 0.1861], ["N", 0.1667, 0.8333, 0.1861], ["N", 0.0, 0.0, 0.1861], ["N", 0.1667, 0.3333, 0.1861], ["N", 0.3333, 0.6667, 0.1861], ["N", 0.3333, 0.1667, 0.1861], ["N", 0.5, 0.5, 0.1861], ["N", 0.6667, 0.8333, 0.1861], ["N", 0.5, 0.0, 0.1861], ["N", 0.6667, 0.3333, 0.1861], ["N", 0.8333, 0.6667, 0.1861], ["N", 0.8333, 0.1667, 0.1861], ["Ga", 0.0, 0.5, 0.2293], ["Ga", 0.1667, 0.8333, 0.2293], ["Ga", 0.0, 0.0, 0.2293], ["Ga", 0.1667, 0.3333, 0.2293], ["Ga", 0.3333, 0.6667, 0.2293], ["Ga", 0.3333, 0.1667, 0.2293], ["Ga", 0.5, 0.5, 0.2293], ["Ga", 0.6667, 0.8333, 0.2293], ["Ga", 0.5, 0.0, 0.2293], ["Ga", 0.6667, 0.3333, 0.2293], ["Ga", 0.8333, 0.6667, 0.2293], ["Ga", 0.8333, 0.1667, 0.2293], ["N", 0.1667, 0.6667, 0.2434], ["N", 0.3333, 1.0, 0.2434], ["N", 0.1667, 0.1667, 0.2434], ["N", 0.3333, 0.5, 0.2434], ["N", 0.5, 0.8333, 0.2434], ["N", 0.5, 0.3333, 0.2434], ["N", 0.6667, 0.6667, 0.2434], ["N", 0.8333, 1.0, 0.2434], ["N", 0.6667, 0.1667, 0.2434], ["N", 0.8333, 0.5, 0.2434], ["N", 0.0, 0.8333, 0.2434], ["N", 1.0, 0.3333, 0.2434], ["H", 0.3333, 1.0, 0.2659], ["H", 0.1667, 0.1667, 0.2659], ["H", 0.3333, 0.5, 0.2659], ["H", 0.5, 0.8333, 0.2659], ["H", 0.6667, 0.6667, 0.2659], ["H", 0.6667, 0.1667, 0.2659], ["H", 0.8333, 0.5, 0.2659], ["H", 0.0, 0.8333, 0.2659], ["H", 1.0, 0.3333, 0.2659], ["O", 0.025, 0.5567, 0.6617], ["O", 0.7645, 0.4538, 0.7819], ["O", 0.5551, 0.136, 0.7098], ["O", 0.3272, 0.6649, 0.9571], ["Al", 0.9304, 0.5815, 0.8681], ["O", 0.305, 0.489, 0.7142], ["O", 0.1836, 0.8338, 0.9567], ["O", 0.0533, 0.7803, 0.708], ["N", 0.9045, 0.0586, 0.8061], ["N", 0.1798, 0.109, 0.7902], ["N", 0.7162, 0.2263, 0.9135], ["Sc", 0.3348, 0.3154, 0.7319], ["Al", 0.5011, 0.0456, 0.802], ["O", 0.2337, 0.214, 0.9042], ["Al", 0.7882, 0.7901, 0.7408], ["N", 0.652, 0.3193, 0.6644], ["Al", 0.8198, 0.4015, 0.933], ["Sc", 0.7683, 0.2807, 0.7026], ["O", 0.3612, 0.4259, 0.7746], ["Al", 0.6852, 0.6636, 0.9458], ["O", 0.3672, 0.7089, 0.7694], ["Al", 0.4948, 0.1514, 0.6744], ["Sc", 0.9243, 0.1109, 0.7389], ["O", 0.0951, 0.5228, 0.7921], ["Al", 0.8115, 0.9824, 0.9493], ["O", 0.3748, 0.9155, 0.8237], ["O", 0.5592, 0.6907, 0.859], ["O", 0.0716, 0.2922, 0.761], ["O", 0.9605, 0.2456, 0.8535], ["O", 0.9787, 0.8331, 0.8035], ["O", 0.7049, 0.8944, 0.7542], ["O", 0.6394, 0.0045, 0.8076], ["O", 0.7989, 0.542, 0.841], ["O", 0.1389, 0.0702, 0.8525], ["O", 0.7792, 0.1139, 0.9634], ["O", 0.2997, 0.1047, 0.7233], ["O", 0.9589, 0.9285, 0.748], ["Al", 0.0362, 0.4029, 0.8259], ["Sc", 0.8385, 0.1739, 0.889], ["Sc", 0.244, 0.6262, 0.8738], ["O", 0.7163, 0.9925, 0.8604], ["Sc", 0.9143, 0.4054, 0.7641], ["O", 0.7451, 0.7424, 0.7042], ["O", 0.1133, 0.1735, 0.7109], ["Al", 0.0019, 0.9808, 0.8249], ["N", 0.414, 0.3969, 0.843], ["O", 0.8451, 0.009, 0.9119], ["O", 0.9459, 0.296, 0.6865], ["O", 0.1476, 0.8576, 0.6572], ["Sc", 0.08, 0.1869, 0.9308], ["Sc", 0.2469, 0.732, 0.8011], ["O", 0.3513, 0.1898, 0.9562], ["O", 0.9795, 0.0323, 0.9626], ["O", 0.1605, 0.819, 0.7658], ["O", 0.7726, 0.447, 0.7217], ["Sc", 0.2097, 0.2869, 0.8615], ["Sc", 0.1313, 0.4807, 0.6866], ["Al", 0.0842, 0.2064, 0.793], ["Al", 0.6556, 0.4548, 0.7488], ["Al", 0.0897, 0.9324, 0.7722], ["Al", 0.0107, 0.7044, 0.673], ["Sc", 0.7952, 0.6578, 0.8037], ["O", 0.3968, 0.052, 0.9072], ["O", 0.6677, 0.7439, 0.8065], ["O", 0.0154, 0.3059, 0.9134], ["Al", 0.8055, 0.1317, 0.8301], ["O", 0.3375, 0.1448, 0.6624], ["O", 0.1003, 0.948, 0.9145], ["O", 0.8387, 0.0392, 0.6994], ["Al", 0.7306, 0.9162, 0.7934], ["O", 0.4717, 0.0147, 0.764], ["O", 0.8433, 0.6552, 0.659], ["N", 0.6628, 0.3205, 0.9602], ["O", 0.0433, 0.5251, 0.8532], ["O", 0.415, 0.8139, 0.889], ["Al", 0.1574, 0.7433, 0.7312], ["Al", 0.2743, 0.0917, 0.921], ["Al", 0.0599, 0.9214, 0.8763], ["O", 0.9771, 0.4777, 0.9566], ["O", 0.8447, 0.676, 0.9576], ["Al", 0.4085, 0.8269, 0.681], ["O", 0.6867, 0.815, 0.9616], ["Sc", 0.4906, 0.5132, 0.8837], ["O", 0.0992, 0.5564, 0.7312], ["O", 0.1585, 0.3415, 0.8197], ["O", 0.6652, 0.8728, 0.6539], ["O", 0.0448, 0.7569, 0.8772], ["Sc", 0.35, 0.833, 0.9304], ["O", 0.1763, 0.3454, 0.96], ["O", 0.5197, 0.2063, 0.8124], ["O", 0.8187, 0.2273, 0.7425], ["O", 0.8654, 0.2995, 0.8073], ["O", 0.4721, 0.9851, 0.66], ["N", 0.3351, 0.6641, 0.8324], ["Sc", 0.7348, 0.8373, 0.8797], ["Sc", 0.5634, 0.2096, 0.8865], ["Sc", 0.1584, 0.4898, 0.9344], ["O", 0.8745, 0.5312, 0.9056], ["Sc", 0.7192, 0.3495, 0.8216], ["O", 0.4985, 0.9899, 0.9596], ["Al", 0.6452, 0.1469, 0.9486], ["O", 0.2877, 0.4837, 0.8909], ["O", 0.1533, 0.3317, 0.66], ["Al", 0.4524, 0.1282, 0.74], ["Sc", 0.1588, 0.0151, 0.6895], ["O", 0.4938, 0.2865, 0.759], ["O", 0.0198, 0.0368, 0.6599], ["Sc", 0.2321, 0.5011, 0.7582], ["O", 0.7298, 0.6359, 0.7604], ["Al", 0.5182, 0.3427, 0.9448], ["Al", 0.7161, 0.8696, 0.6885], ["Sc", 0.0283, 0.7275, 0.9257], ["Sc", 0.4947, 0.8601, 0.7436], ["O", 0.7002, 0.2148, 0.8542], ["Al", 0.0142, 0.1773, 0.68], ["O", 0.5317, 0.7886, 0.7026], ["O", 0.1671, 0.6601, 0.9136], ["Sc", 0.3791, 0.2718, 0.8008], ["O", 0.5327, 0.3607, 0.9062], ["O", 0.5414, 0.5038, 0.9602], ["O", 0.5183, 0.5347, 0.6625], ["O", 0.6663, 0.6721, 0.9086], ["N", 0.3257, 0.6531, 0.6638], ["O", 0.534, 0.4517, 0.7185], ["Al", 0.4332, 0.5974, 0.6865], ["O", 0.8999, 0.8728, 0.8573], ["Sc", 0.4536, 0.5821, 0.8195], ["Sc", 0.6743, 0.5132, 0.6855], ["Sc", 0.498, 0.857, 0.8488], ["O", 0.3301, 0.8312, 0.7151]]}, "definitions": "The barrier for holes is the channel's valence edge less the insulator's, and that for electrons is the insulator's conduction edge less the channel's. By our own rule, the glass's valence edge passes over one filled level for every 20 anions, which in oxides usually puts it 0.2 to 0.7 eV under the highest, and with nitrogen can put it further. Its conduction edge passes over up to as many empty levels that are spread over fewer than ten atoms.", "run_times": ["r²SCAN and HSE06 on the channel's crystal (4 atoms): 11 s on 16 vCPUs (Intel Xeon).", "melt, quench and vibrations of the glass with PET-MAD, 6 runs (117 atoms): 1,244 to 2,709 s each on 4 vCPUs (AMD EPYC, Intel Xeon).", "r²SCAN relaxation of the glass in the DFT code, 6 runs (117 atoms): 104 to 461 s each on 16 vCPUs (AMD EPYC, Intel Xeon).", "levels of the glass in the DFT code, once with HSE06 and twice with dielectric-dependent PBE0, 6 runs (117 atoms): 221 to 596 s each on 16 vCPUs (AMD EPYC, Intel Xeon).", "melt and quench of the insulator on the channel with PET-MAD, 10 runs (298 atoms): 1,345 to 2,176 s each on 16 vCPUs (AMD EPYC).", "r²SCAN relaxation of the stack in the DFT code, 10 runs (388 atoms): 337 to 770 s each on 16 vCPUs (Intel Xeon)."]}